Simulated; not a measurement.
{"formula": "Ca12Al14O33", "space_group": "I-4", "property": "the optical frequencies, with the atoms that move in each", "method": {"name": "lattice dynamics at Γ, starting from the crystal as relaxed in PBEsol", "program": "our DFT code", "run_in": "PBEsol", "as_run": ["Our DFT code calculated the vibrations at Γ by perturbation theory in PBEsol, for the relaxed crystal."], "in_general": "The harmonic frequencies at the zone centre of the primitive cell are calculated in the ground state's own method and magnetic order, for a metal or an insulator. They leave out the longitudinal shift, anharmonicity and the rest of the zone, so they can't show that a crystal is stable. Against 15 or more crystals' measurements, r²SCAN's and HSE06's highest frequency was typically 2 or 3% off, more if soft. Our DFT code gives the force constants, or VASP the forces on displaced atoms, from which our own scripts take them. The scripts impose the crystal's symmetry and the acoustic sum rule, and find the modes.", "caveats": ["The real crystal has an extra oxide ion in a sixth of its cages, at random. This is an ordered model of it."]}, "notes": ["Our DFT code calculated the vibrations at Γ by perturbation theory in PBEsol, for the relaxed crystal."], "caution": "Some of these results are doubtful; see the notes after them.", "values": {"lowest_optical_vibration_at_Γ_in_cm⁻¹": 18, "highest_vibration_at_Γ_without_the_longitudinal_shift_in_cm⁻¹": 910}, "structure": {"cell": {"a": 11.993, "c": 11.892}, "sites": [["Ca", "4e", 0, 0, 0.3221], ["Ca", "4f", 0, 0.5, 0.5135], ["Ca", "8g", 0.1123, 0.2472, 0.1232], ["Ca", "8g", 0.1347, 0.7536, 0.6234], ["Al", "2a", 0, 0, 0], ["Al", "2c", 0, 0.5, 0.25], ["Al", "8g", 0.0167, 0.7693, 0.8572], ["Al", "8g", 0.0178, 0.7308, 0.3929], ["Al", "8g", 0.1258, 0.2502, 0.6259], ["O", "2b", 0, 0, 0.5], ["O", "8g", 0.0348, 0.1905, 0.7232], ["O", "8g", 0.0364, 0.3093, 0.526], ["O", "8g", 0.0587, 0.5971, 0.3416], ["O", "8g", 0.0616, 0.8934, 0.9211], ["O", "8g", 0.0676, 0.3186, 0.9371], ["O", "8g", 0.0702, 0.1933, 0.307], ["O", "8g", 0.148, 0.712, 0.8147], ["O", "8g", 0.1538, 0.7792, 0.4286]], "relaxed_in": "PBEsol", "starting_structure": "a calculated one from the Alexandria database"}, "notes_on_the_results": {"notes": ["Optical vibrations at Γ in cm⁻¹, each with the element that has the largest share of its kinetic energy: 18 (×2, 80% O), 71 (71% Ca), 72 (×2, 74% O), 101 (47% O), 119 (×2, 52% O), 133 (×2, 51% Ca), 133 (55% O), 138 (51% Ca), 143 (67% Ca), 148 (×2, 41% Ca), 152 (54% Ca), 152 (48% Ca), 153 (×2, 57% Ca), 155 (43% O), 157 (44% Ca), 163 (×2, 74% Ca), 167 (63% Ca), 170 (50% Ca), 171 (×2, 45% Ca), 173 (57% Ca), 176 (45% Ca), 179 (×2, 50% Ca), 180 (54% Ca), 181 (72% Ca), 181 (48% O), 187 (×2, 55% Ca), 200 (×2, 68% Ca), 200 (53% O), 203 (53% O), 209 (×2, 49% O), 214 (50% Ca), 218 (×2, 50% O), 229 (48% O), 231 (×2, 49% O), 232 (70% O), 233 (51% O), 241 (67% O), 242 (56% Ca), 244 (×2, 53% Ca), 245 (40% Ca), 253 (×2, 60% O), 253 (66% Ca), 257 (48% O), 258 (×2, 54% Ca), 261 (57% O), 263 (62% O), 265 (×2, 59% O), 268 (63% O), 270 (66% O), 272 (×2, 58% O), 278 (44% O), 285 (×2, 56% O), 286 (63% O), 286 (59% O), 295 (67% O), 299 (×2, 62% O), 302 (77% O), 307 (78% O), 307 (×2, 66% O), 313 (80% O), 323 (87% O), 330 (×2, 55% O), 332 (70% O), 338 (51% O), 339 (×2, 47% O), 342 (46% O), 348 (60% O), 349 (×2, 50% O), 364 (67% O), 369 (×2, 76% O), 375 (79% O), 375 (76% O), 385 (×2, 61% O), 389 (80% O), 396 (70% O), 397 (75% O), 399 (×2, 74% O), 402 (68% O), 405 (×2, 75% O), 410 (75% O), 421 (75% O), 425 (×2, 78% O), 426 (77% O), 429 (81% O), 432 (60% O), 440 (×2, 59% O), 492 (×2, 58% O), 501 (62% O), 504 (71% O), 508 (61% O), 528 (62% O), 550 (69% O), 558 (×2, 62% O), 561 (63% O), 563 (54% Al), 573 (×2, 50% Al), 582 (63% O), 591 (×2, 63% Al), 594 (56% Al), 605 (×2, 68% Al), 605 (55% Al), 617 (63% Al), 620 (70% Al), 626 (56% Al), 637 (×2, 63% Al), 751 (71% O), 762 (×2, 58% O), 764 (58% O), 795 (62% O), 795 (×2, 66% O), 799 (74% O), 805 (×2, 72% O), 805 (74% O), 818 (×2, 74% O), 824 (73% O), 834 (72% O), 834 (×2, 72% O), 835 (56% O), 836 (70% O), 856 (79% O), 862 (84% O), 864 (84% O), 864 (×2, 77% O), 871 (84% O), 877 (×2, 80% O), 893 (81% O), 896 (76% O), 907 (×2, 74% O), 910 (73% O). In a polar crystal these are the transverse frequencies.", "The lowest frequency is too near zero to tell whether the crystal would distort, since for such a vibration a real one under 20 cm⁻¹ can't be told from an imaginary one.", "Each element's frequency in cm⁻¹, if one of its atoms moved in every primitive cell, all in step, with the other atoms held, as a root mean square over sites and directions: Ca 230, Al 534 and O 509. The root mean square of all the frequencies at Γ, with the three acoustic ones as zero, is 473 cm⁻¹."], "on_the_method": {"caveats": ["The lowest frequency is too near zero to tell whether the crystal would distort, since for such a vibration a real one under 20 cm⁻¹ can't be told from an imaginary one."]}}, "run_times": {"this_calculation": ["Our DFT code, PBEsol DFPT Γ-point phonons with their ground state (59 atoms, 3×3×3 k-mesh): 5.7 min on 16 vCPUs (AMD EPYC)."]}}